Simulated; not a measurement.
{"formula": "CoAl6Si2", "space_group": "P-62m", "property": "electric field gradients and quadrupole couplings", "method": {"name": "r²SCAN", "program": "dft", "known_error": "In our tests on 74 crystals, 83 quadrupole couplings of various elements lay typically 10% from the measured ones, and within 25% four times in five, though small ones can be far off."}, "notes": ["The gradients are for atoms at rest. Vzz is the tensor's principal value of largest size. A coupling is the size of eQVzz/h, for the isotope's tabulated quadrupole moment Q (Stone, IAEA, INDC(NDS)-0833, 2021). A site's number counts its element's sites in the structure's order.", "The remaining notes are on the crystal's structure and ground state.", "r²SCAN puts the magnetic metals Cr, Fe and Co too low in energy beside many of their compounds, so one that has been made can seem unstable, most of all where that element is among its competing phases."], "caution": "Some of these results are doubtful; see the notes after them.", "structure": {"cell": {"a": 6.548, "c": 3.662}, "sites": [["Co", "1a", 0, 0, 0], ["Al", "3f", 0.3744, 0, 0], ["Al", "3g", 0.755, 0, 0.5], ["Si", "2d", "1/3", "2/3", 0.5]], "relaxed_in": "r²SCAN", "starting_structure": "a calculated one from the Alexandria database"}, "values": {"sites": {"Co": {"Vzz_1e21_V_per_m2": 2.23, "asymmetry": 0.0, "isotope": "59Co", "quadrupole_coupling_size_MHz": 22.6, "highest_NQR_line_MHz": 4.85}, "Al1": {"Vzz_1e21_V_per_m2": -2.75, "asymmetry": 0.45, "Vzz_axis": "at right angles to c (towards a neighbouring Co)", "isotope": "27Al", "quadrupole_coupling_size_MHz": 9.74, "highest_NQR_line_MHz": 2.82}, "Al2": {"Vzz_1e21_V_per_m2": -1.13, "asymmetry": 0.95, "Vzz_axis": "along c", "isotope": "27Al", "quadrupole_coupling_size_MHz": 4.02, "highest_NQR_line_MHz": 1.07}, "Si": {"Vzz_1e21_V_per_m2": 1.34, "asymmetry": 0.0}}}, "ground_state": {"method": "r²SCAN", "program": "dft", "energy_above_hull_meV_per_atom": 73, "magnetic_order": "none"}, "notes_on_the_results": {"notes": ["By Löwdin's projections, Al1's p orbital along the axis of Vzz holds 0.73 electrons, and the two across it 0.57 each on average; Al2's p orbital along the axis of Vzz holds 0.77 electrons, and the two across it 0.67 each on average. These counts move charge from anions to cations, so they compare only between sites with like neighbours, and to about 0.03 electron. In our tests an imbalance of under 0.2 electron followed the gradient poorly.", "At Co and Si, a coarser mesh of k-points may change the gradient by up to a quarter, or by 0.04 × 10²¹ V/m² where it is small.", "Where the asymmetry is near 1, Vzz's sign and axis say little."]}, "run_times": {"this_property": ["r²SCAN single point with electric field gradients (9 atoms, 3,718 k-points): 14 s on 16 vCPUs (AMD EPYC).", "r²SCAN single point with electric field gradients (9 atoms, 1,700 k-points): 18 s on 4 vCPUs (AMD EPYC).", "r²SCAN single point (9 atoms, 896 k-points): 16 s on 4 vCPUs (AMD EPYC).", "Together these used 6.0 vCPU-minutes."]}}